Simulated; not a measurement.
{"formula": "Na3Fe5O9", "space_group": "C2/c", "property": "a calculation that gave no result", "of": {"calculation": "magnetocrystalline anisotropy", "settings": {"functional": "r2SCAN", "self-consistent": false}}, "method": {"name": "magnetocrystalline anisotropy, for the crystal as relaxed in r²SCAN+U (U = 2.5 eV on Fe)", "program": "dft"}, "notes": ["The remaining notes are on the crystal's structure and ground state.", "A non-collinear magnetic order, of which none was calculated, may be lower.", "In our tests on oxides, the gap in r²SCAN with a U missed measured ones by 0.5 eV on average, and was about as often too wide as too narrow.", "r²SCAN+U can choose the wrong magnetic order, or give one to a crystal that really has none."], "caution": "The crystal's structure or ground state is in some doubt; see the notes after the results.", "structure": {"cell": {"a": 13.425, "b": 12.045, "c": 5.313, "beta": 89.34}, "sites": [["Na", "4e", 0, 0.0941, 0.25], ["Na", "8f", 0.2371, 0.4216, 0.7331], ["Fe", "4e", 0, 0.5654, 0.25], ["Fe", "8f", 0.1162, 0.1784, 0.7175], ["Fe", "8f", 0.1401, 0.3391, 0.2176], ["O", "4e", 0, 0.9061, 0.25], ["O", "8f", 0.0828, 0.4483, 0.4292], ["O", "8f", 0.094, 0.3163, 0.8848], ["O", "8f", 0.1354, 0.2016, 0.3737], ["O", "8f", 0.2298, 0.1078, 0.8307]], "relaxed_in": "r²SCAN+U (U = 2.5 eV on Fe)", "starting_structure": "a measured one from the Crystallography Open Database"}, "ground_state": {"method": "r²SCAN+U", "program": "dft", "energy_above_hull_meV_per_atom": 10, "magnetic_order": "antiferromagnetic"}, "notes_on_the_results": {"notes": ["The anisotropy is not settled, since the spins' response to spin–orbit coupling comes out unstable. An unstable response may be the method's fault, or the calculated collinear order may be no minimum.", "The remaining notes are on the crystal's structure and ground state.", "In its magnetic order, a distortion shifts atoms by up to 0.04 Å, which is averaged out in the structure that is given."]}, "run_times": {"this_calculation": ["r²SCAN single point with force-theorem magnetic anisotropy, stopped by an error, 3 runs (34 atoms, 30 k-points, spin-polarised): 3.1 to 5.2 min each on 16 vCPUs, summing to 13 min."]}}